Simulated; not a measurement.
{"title": "The residual resistivity of CuAl2 (θ phase) with Re on sites of Cu, 11.9 for each 100 of all its sites, which is 36% of its Cu sites", "composition, at.%": {"Cu": 21.4, "Al": 66.7, "Re": 11.9}, "the perfect crystal": "CuAl2 (θ phase), I4/mcm (140)", "series": ["The residual resistivity of CuAl2 (θ phase) with Re on sites of Cu", "The residual resistivity of CuAl2 (θ phase) with defects, about 12 for each 100 of all the crystal's sites", "The residual resistivity of aluminides with Re on sites of the other element, about 12 for each 100 of all the crystal's sites"], "method": "The Kubo–Greenwood formula, summed by our own script on the levels and velocities of plane-wave PAW DFT in VASP 6.6.1, in r²SCAN, PBEsol and LDA, all on structures that PBEsol relaxed at 400 eV on 2×2×2 k-points. Each method has one self-consistent run on each cell, on 8 other inequivalent k-points, at 400 eV, with a Gaussian smearing of 0.1 eV and the PBE PAW datasets Al, Cu and Re. The runs have no spin, and no moments were tried. A periodic cell conducts perfectly by itself, so each one's conductivity, as a mean over directions, was summed with an added scattering rate η of 0.1 to 0.5 eV (a Lorentzian's half width), and fitted to 1/(ρ + aη) + cη. The result is the cells' mean ρ, and the extrapolation is our own. The atoms are at rest, so it leaves out phonons, as well as grain boundaries, surfaces, spin–orbit coupling and localisation beyond the cell.", "structures found by": "Three supercells of different shapes each had 70 Cu and 140 Al sites. In each, 25 random Cu atoms were replaced by Re. Each cell was shaken and relaxed on the learned potential PET-MAD, and PBEsol then relaxed its atoms and its cell. The disorder is frozen in, and wasn't annealed. We didn't calculate whether the crystal would hold so much, or would hold it in this form, so a real film may instead have other defects, clusters or a second phase.", "our tests": "We compared about 680 of our results with about 3 defects for each 100 sites, in PBEsol, with the dilute limit by another method and program, which they needn't match exactly. In hosts with ample carriers, about 530 defects with no spin gave a median of 0.99 times that limit, with four fifths between 0.78 and 1.22 times, and all between 0.3 and 2.5. Another 70 weak scatterers, whose limit is under 5 µΩ·cm, gave 0.8 to 2.3 times, and 34 that were run with spin 0.2 to 1.9. In semimetals and other hosts with few carriers, 46 gave 0.1 to 3.3 times. That leaves out the cases that we call unresolved and ten whose guests lay in another place, and no larger amount was compared. The functionals share these errors, so their spread is no bound on them.", "lab check": "This method narrowly passed its lab check on crystals. r²SCAN (or PBEsol, for three with moments) was off by a factor of 1.32 on average, where our limit for passing is 1.35, against the measured residual resistivities of 21 crystals with 2 to 26% of vacancies or solutes. It gave 0.6 to 1.3 times the measured value, but 3.5 times for one nitride whose perfect crystal is unstable. It put in the right order all ten pairs that differ only in amount, and whose measured values differ by over 20%. None had interstitials or exchanged atoms, and none was of NiAl, TiN, Ru, Mo, Rh or Ir.", "doubts": ["Some of these results are doubtful; see the notes after them."], "results": {"r²SCAN": {"the residual resistivity, in µΩ·cm": 105, "the same from each cell alone, µΩ·cm": [98.4, 113, 102], "the same from η of 0.2 to 0.6 eV, µΩ·cm": 106, "the same for the perfect crystal, which should give zero, µΩ·cm": 0.8, "states at the Fermi level, per eV and atom": 0.38, "the perfect crystal's states there": 0.29}, "PBEsol": {"the residual resistivity, in µΩ·cm": 100, "the same from each cell alone, µΩ·cm": [93.0, 109, 98.7], "the same from η of 0.2 to 0.6 eV, µΩ·cm": 102, "the same for the perfect crystal, which should give zero, µΩ·cm": 0.7, "states at the Fermi level, per eV and atom": 0.41, "the perfect crystal's states there": 0.31}, "LDA": {"the residual resistivity, in µΩ·cm": 99.3, "the same from each cell alone, µΩ·cm": [91.8, 108, 97.9], "the same from η of 0.2 to 0.6 eV, µΩ·cm": 100, "the same for the perfect crystal, which should give zero, µΩ·cm": 0.7, "states at the Fermi level, per eV and atom": 0.41, "the perfect crystal's states there": 0.31}}, "the methods' range, as % of their mean": 6, "the resistivity over the number of defects for each 100 of all the sites, µΩ·cm": {"r²SCAN": 8.8, "PBEsol": 8.4, "LDA": 8.3}, "each element's rough share of the states at the Fermi level within the atoms' spheres, in r²SCAN, %": {"Cu": 25, "Al": 29, "Re": 46}, "the relaxed cells, in PBEsol": {"density, g/cm³": 5.82, "the perfect crystal's density, g/cm³": 4.49, "swelling over the perfect crystal with as many sites, % by volume (unsure by 0.5 points or more)": 5.9, "the largest principal strain of any cell against the perfect crystal, at equal volumes, % (unsure by up to 2 points)": 1.9, "rms move of the atoms from their sites, Å": 0.13, "shortest and typical distance from an atom of the first element to the nearest of the second, Å": {"Re–Re": [2.42, 3.68], "Re–Cu": [2.47, 2.55], "Re–Al": [2.48, 2.54], "Cu–Cu": [2.33, 2.41], "Cu–Al": [2.44, 2.53], "Al–Al": [2.67, 2.79]}}, "the first cell": {"vectors, Å": [[-12.202, -6.099, 4.945], [-6.08, 12.183, -4.913], [-3.034, -9.153, -12.327]], "atoms, Å": [["Al", -17.28, -2.17, -9.9], ["Al", -16.23, -7.08, -7.42], ["Al", -16.19, -5.18, -9.82], ["Al", -17.28, -4.06, -7.54], ["Al", -14.21, 0.95, -12.31], ["Al", -13.13, -4.05, -9.91], ["Al", -13.16, -2.08, -12.31], ["Al", -14.21, -1.02, -9.92], ["Al", -5.13, -8.21, -9.79], ["Al", -10.11, -0.99, -12.34], ["Al", -10.14, 0.94, -14.8], ["Al", -11.17, 2.0, -12.27], ["Al", -14.31, -5.17, -7.48], ["Al", -13.24, -10.16, -4.99], ["Al", -13.15, -8.17, -7.44], ["Al", -14.29, -7.17, -5.04], ["Al", -11.19, -2.1, -9.87], ["Al", -10.13, -7.03, -7.38], ["Al", -10.12, -5.08, -9.87], ["Al", -11.24, -3.99, -7.46], ["Al", -8.14, 0.97, -12.35], ["Al", -7.01, -4.04, -9.76], ["Al", -7.03, -2.13, -12.39], ["Al", -8.09, -0.95, -9.82], ["Al", -8.14, -5.11, -7.43], ["Al", -13.07, 2.05, -9.88], ["Al", -7.02, -8.17, -7.44], ["Al", -8.1, -7.06, -4.91], ["Al", -5.13, -2.07, -9.93], ["Al", -10.15, 5.04, -12.28], ["Al", -4.1, -5.09, -9.84], ["Al", -5.15, -4.06, -7.36], ["Al", -11.25, -8.18, -4.92], ["Al", -16.15, -0.98, -7.49], ["Al", -16.2, 0.92, -9.86], ["Al", -17.26, 2.03, -7.44], ["Al", -14.2, 0.93, -7.43], ["Al", -13.28, -3.99, -5.03], ["Al", -13.15, -2.03, -7.47], ["Al", -14.06, -0.99, -4.96], ["Al", -11.1, 4.06, -9.83], ["Al", -10.09, -0.96, -7.47], ["Al", -10.08, 0.93, -9.9], ["Al", -11.14, 2.12, -7.41], ["Al", -2.11, -5.17, -7.4], ["Al", -7.09, 2.02, -9.89], ["Al", -19.23, -2.17, -7.33], ["Al", -8.06, 5.01, -9.85], ["Al", -11.08, -1.82, -4.92], ["Al", -10.2, -7.12, -2.55], ["Al", -10.13, -5.06, -4.98], ["Al", -11.23, -4.1, -2.44], ["Al", -8.19, 0.96, -7.42], ["Al", -7.14, -4.08, -4.97], ["Al", -7.01, -2.08, -7.45], ["Al", -8.14, -1.01, -4.98], ["Al", -17.16, -1.94, -4.93], ["Al", -4.02, -1.07, -7.4], ["Al", -16.28, -4.9, -4.97], ["Al", -5.03, 2.18, -7.45], ["Al", -5.13, -2.1, -4.94], ["Al", -10.04, 5.09, -7.45], ["Al", -4.0, -5.22, -4.97], ["Al", -5.03, -4.06, -2.53], ["Al", -14.16, -4.9, -2.46], ["Al", -19.19, 2.02, -4.97], ["Al", -13.27, -8.11, -2.51], ["Al", -14.21, -7.06, -0.01], ["Al", -11.06, -8.01, 0.05], ["Al", -16.24, -1.0, -2.34], ["Al", -16.34, 1.08, -4.87], ["Al", -17.3, 2.0, -2.26], ["Al", -8.14, -5.17, -2.51], ["Al", -13.29, 2.04, -4.84], ["Al", -13.11, 4.01, -7.43], ["Al", -14.32, 5.0, -4.82], ["Al", -14.16, 1.02, -2.34], ["Al", -13.22, -4.03, 0.15], ["Al", -13.24, -1.83, -2.45], ["Al", -14.23, -0.97, 0.19], ["Al", -11.19, 4.01, -5.06], ["Al", -10.12, -0.89, -2.36], ["Al", -10.13, 1.14, -4.94], ["Al", -11.11, 2.06, -2.34], ["Al", -8.18, 7.03, -7.33], ["Al", -7.08, 2.15, -4.94], ["Al", -7.09, 4.02, -7.29], ["Al", -8.14, 5.13, -4.95], ["Al", -11.21, -2.13, 0.02], ["Al", -16.25, 5.06, -2.29], ["Al", -10.12, -5.11, -0.03], ["Al", -11.18, -4.1, 2.53], ["Al", -8.07, 1.12, -2.43], ["Al", -7.09, -4.13, -0.04], ["Al", -7.05, -2.07, -2.49], ["Al", -8.18, -1.04, 0.0], ["Al", -5.08, 4.02, -4.82], ["Al", -4.12, -1.11, -2.5], ["Al", -3.98, 1.08, -4.85], ["Al", -5.08, 2.04, -2.45], ["Al", -2.06, 1.05, -2.35], ["Al", -7.11, 8.09, -4.91], ["Al", -1.02, -2.03, -2.39], ["Al", -2.2, -0.97, 0.01], ["Al", -14.2, 7.04, -2.48], ["Al", -13.14, 2.05, 0.19], ["Al", -13.26, 4.02, -2.39], ["Al", -17.26, -4.12, -12.19], ["Al", -5.14, -2.08, 0.05], ["Al", -10.17, 5.1, -2.45], ["Al", -10.16, 6.99, -4.92], ["Al", -11.25, 8.02, -2.53], ["Al", -14.23, -5.17, -12.31], ["Al", -13.21, -10.19, -9.81], ["Al", -10.09, 0.98, 0.06], ["Al", -14.25, -7.07, -9.87], ["Al", -8.15, 7.04, -2.41], ["Al", -7.07, 2.09, 0.04], ["Al", -7.09, 4.05, -2.37], ["Al", -11.23, -4.03, -12.35], ["Al", -17.38, 3.89, 0.13], ["Al", -4.04, 5.1, -2.33], ["Al", -16.18, 0.92, 0.1], ["Al", -8.2, -1.02, -14.7], ["Al", -11.32, -8.21, -9.88], ["Al", -16.22, -1.06, -12.3], ["Al", -10.09, -11.3, -9.86], ["Al", -11.22, -10.16, -7.39], ["Al", -8.19, -5.11, -12.25], ["Al", -7.07, -10.13, -9.91], ["Al", -4.1, 1.0, 0.12], ["Al", -8.21, -7.0, -9.83], ["Al", -17.27, -8.23, -9.77], ["Al", -4.04, -7.03, -12.22], ["Al", -13.12, -2.09, 2.59], ["Al", -5.1, -4.04, -12.26], ["Al", -14.29, -11.21, -7.41], ["Al", -19.25, -4.07, -9.84], ["Al", -19.2, -2.16, -12.29], ["Al", -14.34, -13.19, -4.94], ["Cu", -18.28, -6.11, -8.63], ["Cu", -6.08, -0.03, -11.21], ["Cu", -15.21, -3.15, -11.08], ["Cu", -15.16, -3.07, -8.69], ["Cu", -12.22, -0.02, -13.65], ["Cu", -15.3, -9.14, -6.17], ["Cu", -15.27, -9.2, -3.77], ["Cu", -12.19, -6.1, -8.71], ["Cu", -9.04, -3.01, -10.99], ["Cu", -9.15, -3.06, -8.63], ["Cu", -6.07, -6.12, -8.59], ["Cu", -6.11, -6.11, -6.15], ["Cu", -15.25, -3.02, -6.32], ["Cu", -12.11, 0.03, -8.59], ["Cu", -12.16, 0.06, -6.24], ["Cu", -9.09, 2.99, -11.07], ["Cu", -9.09, 3.02, -8.64], ["Cu", -12.22, -6.1, -1.16], ["Cu", -9.15, -3.01, -6.27], ["Cu", -6.04, -6.1, -3.73], ["Cu", -12.16, 6.07, -6.28], ["Cu", -6.12, 6.06, -8.5], ["Cu", -6.05, 6.06, -6.1], ["Cu", -15.2, 3.03, -6.13], ["Cu", -15.2, -3.0, -1.16], ["Cu", -12.22, 0.0, -1.06], ["Cu", -9.14, 3.06, -6.16], ["Cu", -9.09, 3.14, -3.68], ["Cu", -12.17, -6.07, 1.23], ["Cu", -9.18, -3.09, 1.28], ["Cu", -6.08, -0.01, -1.23], ["Cu", -9.2, 9.09, -6.05], ["Cu", -9.14, 9.06, -3.68], ["Cu", -15.19, 3.01, -1.0], ["Cu", -18.31, -6.2, -10.98], ["Cu", -12.19, 6.06, -1.13], ["Cu", -12.14, -0.01, 1.31], ["Cu", -15.21, -9.15, -8.59], ["Cu", -9.16, 3.04, -1.2], ["Cu", -12.17, -6.07, -11.1], ["Cu", -6.1, 6.09, -3.71], ["Cu", -12.14, -12.24, -8.7], ["Cu", -3.09, 3.01, -1.04], ["Cu", -6.13, -6.07, -11.01], ["Cu", -9.14, 3.0, -13.46], ["Re", -12.15, -0.05, -11.1], ["Re", -12.23, -6.04, -6.18], ["Re", -9.12, -9.13, -6.13], ["Re", -15.18, 3.02, -8.6], ["Re", -18.32, -0.07, -8.64], ["Re", -18.23, -0.02, -6.12], ["Re", -15.19, -2.9, -3.73], ["Re", -12.28, -6.07, -3.73], ["Re", -9.19, -3.03, -3.72], ["Re", -5.99, 0.04, -8.68], ["Re", -6.04, 0.06, -6.2], ["Re", -3.03, -3.08, -6.17], ["Re", -2.93, -3.08, -3.74], ["Re", -15.34, 2.97, -3.53], ["Re", -3.02, 3.1, -3.56], ["Re", -12.09, 0.15, -3.65], ["Re", -12.24, -6.12, 3.79], ["Re", -9.14, -3.07, -1.28], ["Re", -6.11, 0.01, -3.72], ["Re", -12.22, 5.95, -3.73], ["Re", -9.14, -3.07, -13.5], ["Re", -12.21, -12.23, -6.21], ["Re", -9.21, -9.16, -11.08], ["Re", -9.16, -9.15, -8.64], ["Re", -9.15, 3.0, -15.98]]}, "notes_on_the_results": {"doubts": ["A relaxation stopped early, with forces of up to 0.12 eV/Å and pressures of up to 0.5 GPa."]}, "run_times": ["relaxations with the learned potential PET-MAD, and not DFT, 4 runs (210 atoms): 43 to 64 s each on 4 vCPUs (AMD EPYC, Intel Xeon).", "PBEsol relaxation, in VASP, 11 runs (210 atoms): 405 to 7,302 s each on 32 vCPUs (AMD EPYC, Intel Xeon).", "r²SCAN single point with optical matrix elements, in VASP, 6 runs (210 atoms): 1,344 to 4,776 s each on 32 vCPUs (AMD EPYC, Intel Xeon).", "PBEsol single point with optical matrix elements, in VASP, 6 runs (210 atoms): 1,406 to 3,767 s each on 32 vCPUs (AMD EPYC, Intel Xeon).", "LDA single point with optical matrix elements, in VASP, 6 runs (210 atoms): 1,351 to 3,251 s each on 32 vCPUs (AMD EPYC)."]}